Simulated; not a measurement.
{"formula": "AgAl5Se8", "space_group": "P-42m", "property": "dielectric response", "method": {"name": "r²SCAN perturbation theory for the field, and r²SCAN+rVV10 finite displacements for the vibrations, at 0 K", "program": "dft", "known_error": "In our tests against measurements, in r²SCAN, electronic permittivities over 5, in transition metals' compounds, were typically 16% too high (12 crystals), and static ones under 20 in those compounds were 13% off (10, mostly measured at room temperature)."}, "notes": ["The indices and the reflectance, at normal incidence, hold well below the gap and above the vibrations, and the polarisability is by Clausius and Mossotti's relation. A single permittivity is a mean over directions, and the single index and the reflectance follow from the mean electronic permittivity. The principal indices are listed lowest first, and the birefringence is their spread.", "Tensors have x along a and y in the plane of a and b, and a Born tensor is that of the atom at its site's listed position, with a row for each direction of the field. An element's sites are numbered in the structure's order.", "The listed frequencies are harmonic, at Γ and transverse, with each degenerate set given once. Stability away from Γ wasn't calculated.", "The static permittivity is for a cell that keeps its shape, so it leaves out any part from a piezoelectric strain.", "The remaining notes are on the crystal's structure and ground state.", "r²SCAN+rVV10 puts Cu's and Ag's filled d levels too high, so such a compound's gap is typically 0.6 to 1.1 eV too narrow, and can close."], "values": {"static_permittivity": 8.13, "electronic_permittivity": 5.64, "ionic_permittivity": 2.49, "refractive_index": 2.37, "principal_refractive_indices": [2.372, 2.372, 2.38], "birefringence": 0.009, "reflectance_below_the_gap": 0.166, "electronic_polarisability_Å3_per_formula_unit": 49.7, "static_permittivity_tensor": [[8.36, 0, 0], [0, 8.36, 0], [0, 0, 7.67]], "electronic_permittivity_tensor": [[5.63, 0, 0], [0, 5.63, 0], [0, 0, 5.67]], "born_charges_e": [{"site": "Ag", "mean": 1.01, "tensor": [[0.84, 0, 0], [0, 0.84, 0], [0, 0, 1.34]]}, {"site": "Al1", "mean": 2.45, "tensor": [[2.24, 0, 0], [0, 2.24, 0], [0, 0, 2.85]]}, {"site": "Al2", "mean": 2.49, "tensor": [[2.78, -0.33, 0], [0.52, 2.63, 0], [0, 0, 2.06]]}, {"site": "Se1", "mean": -1.77, "tensor": [[-1.78, 0.45, -0.36], [0.45, -1.78, -0.36], [-0.32, -0.32, -1.75]]}, {"site": "Se2", "mean": -1.59, "tensor": [[-1.7, 0.7, 0.25], [0.7, -1.7, 0.25], [-0.01, -0.01, -1.36]]}], "infrared_active_frequencies_cm-1": [41, 63, 71, 95, 102, 125, 132, 153, 160, 188, 274, 306, 342, 362, 373, 400, 410], "permittivity_that_each_adds": [0.03, 0.17, 0.04, 0.09, 0.02, 0.02, 0.08, 0.0, 0.16, 0.01, 0.67, 0.06, 0.27, 0.68, 0.01, 0.04, 0.14], "other_optical_frequencies_cm-1": [84, 102, 118, 138, 178, 195, 205, 207, 329, 332, 429], "highest_polar_longitudinal_frequency_cm-1": 430}, "structure": {"cell": {"a": 5.447, "c": 11.552}, "sites": [["Ag", "1a", 0, 0, 0], ["Al", "1b", 0.5, 0.5, 0.5], ["Al", "4m", 0, 0.5, 0.2562], ["Se", "4n", 0.2362, 0.2362, 0.3885], ["Se", "4n", 0.2689, 0.2689, 0.8611]], "relaxed_in": "r²SCAN+rVV10", "starting_structure": "a calculated one, made by putting other elements into a structure from the Materials Project or the Crystallography Open Database and relaxing it with the learned potential PET-OMat"}, "ground_state": {"method": "r²SCAN+rVV10", "program": "dft", "energy_above_hull_meV_per_atom": 14, "magnetic_order": "none"}, "notes_on_the_results": {"notes": ["Of the 2.49 that the ions add to the mean permittivity, 0.68 comes from the vibration at 362 cm⁻¹ (kinetic energy 76% Al and 24% Se), 0.67 from that at 274 cm⁻¹ (71% Al and 29% Se) and 0.27 from that at 342 cm⁻¹ (79% Al and 21% Se). The lowest vibration that adds 0.1 or more is at 63 cm⁻¹ (57% Ag and 41% Se), and adds 0.17. The polar vibrations' mean frequency, weighted by what each adds and taken over inverse squares, is 164 cm⁻¹. That leaves out those under 63 cm⁻¹, which together add only 0.03.", "The lowest optical vibration's kinetic energy is 46% Se and 46% Ag, and the highest one's 85% Al and 15% Se."]}, "run_times": {"this_property": ["r²SCAN+rVV10 finite-difference Γ-point phonons with their ground state (14 atoms, 75 k-points): 98 s on 16 vCPUs (AMD EPYC).", "r²SCAN DFPT permittivity and Born charges with their ground state (14 atoms, 75 k-points, further k-points of its own for the field's response): 28 s on 16 vCPUs (AMD EPYC).", "Together these used 34 vCPU-minutes."]}}